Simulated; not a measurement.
{"formula": "Mg2CoH4", "space_group": "Cmcm", "property": "refractive index and optical absorption", "method": {"name": "r²SCAN by independent particles, moved to HSE06's gap, without excitons, local fields, phonons or spin–orbit coupling", "program": "dft", "known_error": "We have no test on magnets, and in our tests on 54 other crystals with direct gaps over 1.2 eV, it missed the refractive index measured below the gap by 3% on average."}, "notes": ["In a magnet one shift for all transitions is crude, and those within an ion's own shell, which colour many such crystals, are missing.", "HSE06 can open a false gap in a magnetic chalcogenide, pnictide or intermetallic compound of V, Cr, Fe, Co or Ni that is really a metal, or make a real gap far too wide: in one of our tests three times the measured one.", "The onsets share the error of HSE06's gap. In our tests on 44 magnetic insulators of 3d metals, HSE06 missed the measured gap, mostly an edge of absorption, by 0.7 eV on average, and was usually too wide.", "The remaining notes are on the crystal's structure and ground state.", "r²SCAN can choose the wrong magnetic order, or give one to a crystal that really has none.", "r²SCAN puts the magnetic metals Cr, Fe and Co too low in energy beside many of their compounds, so this crystal's energy above the hull may be too high."], "caution": "The crystal's structure or ground state is in some doubt; see the notes after the results.", "structure": {"cell": {"a": 6.652, "b": 8.179, "c": 4.723}, "sites": [["Mg", "8g", 0.2139, 0.139, 0.25], ["Co", "4c", 0, 0.8584, 0.25], ["H", "8f", 0, 0.2767, 0.5112], ["H", "8g", 0.2319, 0.8933, 0.25]], "relaxed_in": "r²SCAN", "starting_structure": "a calculated one, made by putting other elements into a structure from the Materials Project or the Crystallography Open Database and relaxing it with the learned potential PET-OMat"}, "values": {"refractive_index_at_long_wavelengths": 2.69, "electronic_permittivity": 7.24, "refractive_index_at_589_nm": 3.32, "refractive_index_at_589_nm_by_polarisation": {"along a": 2.8, "along b": 3.56, "along c": 3.58}, "birefringence_at_long_wavelengths": 0.467, "birefringence_at_589_nm": 0.781, "abbe_number": null, "onset_of_direct_absorption_at_1_per_μm_eV": 1.75, "onset_above_band_gap_eV": 0.21, "onset_of_direct_absorption_at_10_per_μm_eV": 2.05, "direct_absorption_at_589_nm_per_μm": 12, "efficiency_of_an_ideal_solar_cell_0.5_μm_thick_by_direct_absorption_percent": 25.7}, "ground_state": {"method": "r²SCAN", "program": "dft", "energy_above_hull_meV_per_atom": 37, "magnetic_order": "antiferromagnetic"}, "notes_on_the_results": {"notes": ["Every transition is moved up by 0.77 eV, which makes the least direct gap 1.59 eV, as in HSE06. The band gap in HSE06 is 1.54 eV, and without phonons nothing is absorbed between the two.", "The transition across r²SCAN's least direct gap is weak: its Kane energy 2|p|²/m is 0.10 eV, as a mean over polarisations (0.00 along a, 0.00 along b and 0.31 along c). The first transition at that point whose mean Kane energy is 1 eV or more lies 1.03 eV higher.", "Some polarisation reaches 1 per μm at 1.63 eV, and at 1.91 eV all of them do, a spread of 0.28 eV. By axis, it is first reached at 1.91 eV along a, 1.79 eV along b and 1.63 eV along c.", "Up to 9 eV, the mean ε₂, smoothed by 0.1 eV, has peaks of 7.5 at 2.7 eV, 7.1 at 3.4 eV and 6.7 at 4.0 eV.", "Light of 589 nm lies above the direct gap, so the index there is the real part of a complex one, which we haven't tested and which can change fast with the wavelength. The mean index doesn't rise from 656 nm to 486, where it is 3.27 and 3.15, so it has no Abbe number.", "Sunlight (AM1.5G) offers 27.6 mA/cm² above the band gap of 1.54 eV, of which a film 500 nm thick on a mirror, with no reflection at its front, absorbs 22.6 by direct transitions. With only the radiative loss of a perfect absorber with that gap, a film's efficiency would be 25.7%.", "The remaining notes are on the crystal's structure and ground state.", "Without a U, the gap in r²SCAN of a compound with moments on an open d shell can be several times too narrow."]}, "run_times": {"this_property": ["HSE06 single point with band energies (28 atoms, 32 k-points, bands at 3 k-points, spin-polarised): 20 s on 16 vCPUs (AMD EPYC).", "r²SCAN single point with independent-particle optics (28 atoms, 144 k-points, 72-point k-mesh for the optics, 167 bands, k·p interpolation between the k-points, spin-polarised): 2.0 min on 16 vCPUs (Intel Xeon).", "r²SCAN single point with independent-particle optics (28 atoms, 144 k-points, 1 k-point for the optics, 54 empty bands, spin-polarised): 30 s on 16 vCPUs (Intel Xeon).", "Together these used 45 vCPU-minutes."]}}